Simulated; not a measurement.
{"formula": "Hf4PdGa", "space_group": "P4/mcc", "property": "magnetic ground state among collinear orders", "method": {"name": "r²SCAN", "program": "dft", "known_error": "On metals with no moment on V to Ni or in an f shell in our tests, it told rightly whether a magnet has a net moment or is an antiferromagnet in 4 of 7, gave moments to 7 of 18 that have no magnetic order, and made weak magnets' moments several times too large. Its competing phases and elements may have used any of our builds. Put on one zero, their energies agreed within 0.13 meV per atom in nine of ten, but about one magnetic run in fifty ended in another state."}, "notes": ["The moments are spins alone, and a site's is that within a sphere whose radius is about 0.4 of its atom's shortest bond.", "The values leave out spin–orbit coupling."], "caution": "Some of these results are doubtful; see the notes after them.", "values": {"magnetic_order": "antiferromagnetic", "kind_of_order_is_decided_in_this_method": true, "net_moment_μB_per_formula_unit": 0.0, "site_moments_μB": {"Hf": [0.1, -0.1]}, "list_of_orders": [{"order": "the ground state's order", "energy_meV_per_magnetic_atom": -4.4}, {"order": "parallel spins", "energy_meV_per_magnetic_atom": 0}, {"order": "no moments", "energy_meV_per_magnetic_atom": 2.6}]}, "structure": {"cell": {"a": 6.652, "c": 5.313}, "sites": [["Hf", "8m", 0.1567, 0.3432, 0], ["Pd", "2a", 0, 0, 0.25], ["Ga", "2c", 0.5, 0.5, 0.25]], "relaxed_in": "r²SCAN", "starting_structure": "a calculated one from the Alexandria database"}, "ground_state": {"method": "r²SCAN", "program": "dft", "energy_above_hull_meV_per_atom": 37}, "notes_on_the_results": {"notes": ["By their coarse meshes of k-points, the list's energies can be several meV off.", "Spins are opposed in all of the Hf–Hf pairs at 2.95 Å and in none at 3.18 Å. Only some starts reach its moments, and DFT often gives such a metal moments that the real one lacks, so this one's may not be real.", "This is the lowest state found from eight collinear starts. The list's distances and energies, per Hf, are from rougher runs with fewer k-points, on the structure relaxed from parallel spins. With the full k-points, and relaxed only where that promised a gain, this state lies 4.5 meV per Hf below parallel spins. Relaxing this order promised next to no gain, so its structure is the one to which the parallel start relaxed."]}}